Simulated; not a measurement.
{"formula": "GaAsO3", "space_group": "Cm", "property": "orbital make-up of the electronic states", "method": {"name": "r²SCAN, with Löwdin's projections of the states", "program": "our DFT code", "known_error": "In our tests on 61 crystals, our DFT code and VASP agreed within 0.05 eV on a centre and 1 point on a share nine times in ten, but another choice of orbitals often changes a share by 10 to 60% of itself, and typically moves a centre by 0.1 eV, or by 0.3 for an early metal's d and 0.7 for a metal's p."}, "notes": ["Our DFT code projects the states on free atoms' orbitals, made orthogonal by Löwdin's method, and our own script averages over energy, so counts and shares are approximate.", "A shell's centre is the mean energy of the middle 80% of its filled states, over all its element's atoms, and its marks are the means around their 10% and 90% points. Its count includes its share of the bonds, so a formally empty shell has one too.", "What a shell has below the lowest energy that is counted, as in the 2s bands of N, O and F, is left out, so its count can be short.", "Energies are from the valence-band top, and states are counted down to −12 eV, or −17 for Ga 4s and As 4s. A shell may have gaps between its marks, so its centre is a mean and needn't be a level. Weight in a distant band can pull a mark far out, and the centre too.", "The shares of the highest filled and the lowest empty state are means over any states that are degenerate with them. Those within 0.3 eV can differ, since a flatter band nearby can outweigh that state.", "The rest of the states lies in shells that aren't named, such as most elements' outer s, or in no orbital, as between the atoms.", "The remaining notes are on the crystal's structure and ground state.", "The gap in r²SCAN is typically 20 to 30% too narrow, by our tests."], "caution": "The crystal's structure or ground state is in some doubt; see the notes after the results.", "structure": {"cell": {"a": 5.861, "b": 5.495, "c": 3.886, "beta": 94.33}, "sites": [["Ga", "2a", 0, 0, 0], ["As", "2a", 0.3795, 0, 0.6306], ["O", "2a", 0.0774, 0, 0.4819], ["O", "4b", 0.3059, 0.2284, 0.9389]], "relaxed_in": "r²SCAN", "starting_structure": "a calculated one from the Alexandria database"}, "values": {"filled_shells": {"Ga 4s": {"electrons_per_atom": 0.5, "centre_eV": -6.15, "lower_mark_eV": -8.7, "upper_mark_eV": -2.8}, "Ga 4p": {"electrons_per_atom": 0.8, "centre_eV": -4.01, "lower_mark_eV": -6.7, "upper_mark_eV": -1.5}, "As 4s": {"electrons_per_atom": 1.4, "centre_eV": -6.59, "lower_mark_eV": -9.3, "upper_mark_eV": -0.4}, "As 4p": {"electrons_per_atom": 1.7, "centre_eV": -3.18, "lower_mark_eV": -5.5, "upper_mark_eV": -0.4}, "O 2p": {"electrons_per_atom": 4.9, "centre_eV": -2.72, "lower_mark_eV": -6.4, "upper_mark_eV": -0.6}}, "shares_within_0.3_eV_of_the_valence_band_top_percent": {"O 2p": 70, "As 4p": 15, "As 4s": 13, "Ga 4p": 1, "the rest": 1}, "shares_within_0.3_eV_of_the_conduction_band_bottom_percent": {"Ga 4s": 58, "O 2p": 7, "As 4p": 6, "Ga 4p": 5, "As 4s": 1, "the rest": 23}, "shares_of_the_highest_filled_state_percent": {"O 2p": 100}, "shares_of_the_lowest_empty_state_percent": {"Ga 4s": 60, "As 4p": 6, "Ga 4p": 5, "O 2p": 5, "As 4s": 1, "the rest": 24}}, "ground_state": {"method": "r²SCAN", "program": "our DFT code", "energy_above_hull_meV_per_atom": 86, "magnetic_order": "none"}, "notes_on_the_results": {"notes": ["The remaining notes are on the crystal's structure and ground state.", "The crystal's relaxation moved far from the starting structure."]}, "run_times": {"this_property": ["Our DFT code, r²SCAN single point with density of states (5 atoms, 252 k-points, 14×14×14 k-mesh for the density of states): 11 s on 16 vCPUs (AMD EPYC)."]}}